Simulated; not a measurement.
{"formula": "Ag3FeF8", "space_group": "P1", "property": "effective masses", "method": {"name": "r²SCAN+U without spin–orbit coupling or phonons, as the bare bands' conductivity masses, averaged over each edge's carriers at 300 K", "program": "The DFT code and BoltzTraP2 26.3.1", "known_error": "We have no test on magnets, whose masses depend strongly on the functional and the U."}, "notes": ["A carrier's mass is the harmonic mean over directions.", "The distance to the next band is the least at one k-point, among the states within 0.1 eV of the edge.", "The moments are held in their order, which a real crystal may have lost at 300 K. Another order, even of nearly the same energy, can halve or double a heavy mass.", "Values are capped at 50 mₑ. A heavier mass is only rough, and the interpolation's noise can make it far too light.", "These masses can depend strongly on the U, and with the same U two codes differed by a quarter in one of our tests. Real carriers in such a crystal may hop as small polarons, which are left out.", "The remaining notes are on the crystal's structure and ground state.", "r²SCAN+U can choose the wrong magnetic order, or give one to a crystal that really has none."], "caution": "Some of these results are doubtful; see the notes after them.", "values": {"electron_mass_mₑ": 2.1, "electron_masses_by_direction_mₑ": {"along c": 0.78, "along [1−10]": 7.5, "at 6° from [110]": "over 50"}, "electron_density_of_states_mass_mₑ": 4.4, "effective_density_of_conduction_states_at_300_K_per_cm3": 2.3e+20, "distance_to_the_next_conduction_band_of_its_spin_eV": 0.28, "hole_mass_mₑ": 1.5, "hole_masses_by_direction_mₑ": {"along a": 0.71, "normal to the ab plane": 1.6, "normal to the ac plane": "over 50"}, "hole_density_of_states_mass_mₑ": 3.3, "effective_density_of_valence_states_at_300_K_per_cm3": 1.5e+20, "distance_to_the_next_valence_band_of_its_spin_eV": 0.3}, "structure": {"cell": {"a": 5.53, "b": 6.031, "c": 6.608, "alpha": 88.99, "beta": 88.49, "gamma": 63.61}, "sites": [["Ag", "1a", 0, 0, 0], ["Ag", "1a", 0.003, 0.5035, 0.7451], ["Ag", "1a", 0.4952, 0.5017, 0.249], ["Fe", "1a", 0.9907, 0.0208, 0.4945], ["F", "1a", 0.1893, 0.6534, 0.4885], ["F", "1a", 0.2036, 0.6107, 0.0086], ["F", "1a", 0.2179, 0.0035, 0.2579], ["F", "1a", 0.2178, 0.0691, 0.6812], ["F", "1a", 0.7247, 0.0382, 0.3136], ["F", "1a", 0.7915, 0.3921, 0.0033], ["F", "1a", 0.7941, 0.3898, 0.4868], ["F", "1a", 0.8051, 0.9677, 0.7354]], "relaxed_in": "r²SCAN+U (U = 2.5 eV on Fe)", "starting_structure": "a calculated one from the Alexandria database"}, "ground_state": {"method": "r²SCAN+U", "program": "dft", "energy_above_hull_meV_per_atom": 71, "magnetic_order": "antiferromagnetic", "kind_of_order_is_decided_in_this_method": false}, "notes_on_the_results": {"notes": ["Electrons: 0.78 mₑ along c, 7.47 along [1−10] and 1300 at 6° from [110], with a harmonic mean of 2.12. Their density-of-states mass, with all bands and valleys, is 4.38 mₑ. At the edge's own wavevector, the next band of its spin lies 0.47 eV higher. Among the states within 0.1 eV of the edge, that vertical distance falls to about 0.28 eV.", "Holes: 0.71 mₑ along a, 1.65 normal to the ab plane and 210 normal to the ac plane, with a harmonic mean of 1.48. Their density-of-states mass, with all bands and valleys, is 3.26 mₑ. At the edge's own wavevector, the next band of its spin lies 0.46 eV lower. Among the states within 0.1 eV of the edge, that vertical distance falls to about 0.30 eV.", "The gap of these bands, 0.12 eV, is well under HSE06's, 0.90, but HSE06 can overstate the gaps of such compounds, so either may be the nearer.", "The real crystal may be a metal, without these band edges.", "The magnetic cell is twice as large as the crystal's primitive cell. That folds the bands, so the next band can be the same one, brought from another wavevector.", "The remaining notes are on the crystal's structure and ground state.", "The crystal's relaxation began in space group C222 with 12 atoms in the primitive cell, and didn't keep that symmetry.", "The magnetic order is undecided, since the lowest states are too close to rank with confidence.", "The crystal has moments on Ag, which has no U, and in our tests on such compounds so narrow a gap in r²SCAN+U was typically a seventh of HSE06's."]}, "run_times": {"this_property": ["r²SCAN+U single point with band energies, 6 runs (24 atoms, 240 k-points, spin-polarised): from 77 s (bands at 1 k-point) to 4.9 min (bands at 320 k-points) on 16 vCPUs (AMD EPYC), summing to 19 min.", "BoltzTraP2, band interpolation and Boltzmann transport (24 atoms, 12 bands, 592 irreducible k-points): 7 s on 4 vCPUs (AMD EPYC).", "Together these used 5.0 vCPU-hours."]}}